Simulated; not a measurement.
{"formula": "CsYTe3O8", "space_group": "R-3", "property": "relaxed structure and ground state", "method": {"name": "vdW-DF3-opt2", "program": "VASP 6.6.1", "in_general": "The crystal is relaxed with density functional theory in VASP, a plane-wave PAW code, using vdW-DF3-opt2, a nonlocal van der Waals functional, with spin. DFT starts from a learned potential's guess (PET-MAD or PET-OMat) where that lies near the starting structure, and from the starting structure too where the guess goes far. A few collinear magnetic orders are tried wherever a moment survives, and the relaxation keeps the starting symmetry unless such an order lowers it. All this is at 0 K, for perfectly ordered crystals, without zero-point energy, spin–orbit coupling or a Hubbard U. VASP gives the energies, forces and stresses, and our own optimiser moves the atoms and the cell, with the stress corrected for the finite cutoff."}, "values": {"volume_Å3_per_atom": 17.24, "density_g_per_cm3": 5.43, "formation_energy_eV_per_atom": -1.848, "band_gap_eV": 3.33, "least_direct_gap_eV": 3.37, "magnetic_order": "none"}, "structure": {"cell": {"a": 7.323, "c": 28.945}, "sites": [["Cs", "6c", 0, 0, 0.1423], ["Y", "3a", 0, 0, 0], ["Y", "3b", 0, 0, 0.5], ["Te", "18f", 0.0021, 0.5047, 0.9412], ["O", "6c", 0, 0, 0.2606], ["O", "6c", 0, 0, 0.3802], ["O", "18f", 0.0076, 0.2502, 0.9512], ["O", "18f", 0.0417, 0.5094, 0.1226]], "relaxed_in": "vdW-DF3-opt2", "starting_structure": "a measured one from the Crystallography Open Database", "before_relaxation": {"space_group": "R-3", "cell": {"a": 7.377, "c": 28.933}, "sites": [["Cs", "6c", 0, 0, 0.1426], ["Y", "3a", 0, 0, 0], ["Y", "3b", 0, 0, 0.5], ["Te", "18f", 0.0017, 0.4951, 0.94], ["O", "6c", 0, 0, 0.2593], ["O", "6c", 0, 0, 0.3819], ["O", "18f", 0.0063, 0.2477, 0.9513], ["O", "18f", 0.0424, 0.5274, 0.1228]]}}, "measured": ["Measured at 298 K: a = 7.377 Å and c = 28.933 Å (Kim et al., Inorganic Chemistry, 2014; COD 4341956). The relaxed volume is 1.4% smaller. In the measured cell, the relaxed fractional coordinates put every atom within 0.13 Å of its measured place."], "notes_on_the_results": {"notes": ["Relaxed CsYTe₃O₈: space group R-3, 26 atoms in the primitive cell, 17.24 Å³ per atom, 5.43 g/cm³", "Neighbours: Cs has 13 O at 3.09 to 3.80 Å. Y1 has 6 O at 2.29 Å [YO₆ octahedron, angles 86 to 94°]. Y2 has 6 O at 2.25 Å [YO₆ octahedron]. Te has 4 O (2 at 1.87 to 1.91 and 2 at 2.14 to 2.16 Å, the nearest two 100° apart). O1 has 3 Te at 2.14 Å and 1 Cs at 3.42 Å. O2 has 3 Te at 2.16 Å. O3 has 1 Te at 1.91 Å, 1 Y at 2.29 Å and 1 Cs at 3.25 Å. O4 has 1 Te at 1.87 Å, 1 Y at 2.25 Å and 3 Cs (1 at 3.09, 1 at 3.63 and 1 at 3.80 Å).", "Formation energy: −1.848 eV per atom, from bcc Cs (space group Im-3m), hcp Y (space group P6_3/mmc), trigonal Te (space group P3_121) and O₂ molecules.", "Magnetism: no moments survive from a start with parallel spins.", "Band gap (vdW-DF3-opt2): 3.33 eV, indirect, from the zone-boundary point k = (0, 0.5, 1) to a point near k = (0.35, 0.28, 0.51). The least direct gap is 3.37 eV, at a point near k = (0.5, −0.14, 0.25). Here k is in the reciprocal axes of the conventional cell."]}, "run_times": {"this_calculation": ["VASP, vdW-DF3-opt2 single point, 2 runs (26 atoms): 2.2 min (16 k-points, spin-polarised, light settings) and 3.9 min (49 k-points) on 32 vCPUs (AMD EPYC).", "The learned potential PET-OMat, finite-difference Hessian to precondition DFT's relaxation (26 atoms): 9 s on 4 vCPUs (Intel Xeon).", "VASP, vdW-DF3-opt2 relaxation (26 atoms, 16 k-points, 4 steps): 3.3 min on 32 vCPUs (Intel Xeon).", "VASP, vdW-DF3-opt2 single point with band energies (26 atoms, 25 k-points, bands at 134 k-points): 9.1 min on 32 vCPUs (Intel Xeon).", "Together these used 9.9 vCPU-hours."]}}